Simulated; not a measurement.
{"formula": "RbGeH", "space_group": "P2_1/m", "property": "refractive index and optical absorption", "method": {"name": "r²SCAN+rVV10 by independent particles, moved to HSE06's gap, without excitons, local fields, phonons or spin–orbit coupling", "program": "dft", "known_error": "In our tests on 54 crystals with direct gaps over 1.2 eV, it missed the refractive index measured below the gap by 3% on average, while Abbe numbers were about a quarter too high, and absorption near the edge was often only half the measured."}, "notes": ["Local fields would lower the index and the absorption most for light polarised perpendicular to its layers. In our tests on four layered semiconductors, that index less the one within the layers was 0.2 to 0.6 too high, so a large birefringence may be half the real one, and a small one many times too small or of the wrong sign.", "The onsets share the error of HSE06's gap. In our tests on 150 semiconductors to which it gave 1 to 4 eV, HSE06 missed the measured gap by 0.3 eV on average, and was up to about 1 eV too narrow in ionic ones.", "Coordinates of k are in the reciprocal axes of the conventional cell."], "caution": "The crystal's structure or ground state is in some doubt; see the notes after the results.", "structure": {"cell": {"a": 5.319, "b": 4.159, "c": 7.114, "beta": 110.43}, "sites": [["Rb", "2e", 0.1665, 0.25, 0.3012], ["Ge", "2e", 0.4235, 0.25, 0.8817], ["H", "2e", 0.1328, 0.25, 0.9024]], "relaxed_in": "r²SCAN+rVV10", "starting_structure": "a calculated one from the Open Quantum Materials Database"}, "values": {"refractive_index_at_long_wavelengths": 2.64, "electronic_permittivity": 7.15, "refractive_index_at_589_nm": 3.26, "refractive_index_at_589_nm_by_polarisation": {"along a": 2.27, "perpendicular to the ab plane": 2.74, "along b": 4.77}, "birefringence_at_long_wavelengths": 0.976, "birefringence_at_589_nm": 2.503, "abbe_number": null, "onset_of_direct_absorption_at_1_per_μm_eV": 1.17, "onset_above_band_gap_eV": 0.14, "onset_of_direct_absorption_at_10_per_μm_eV": 1.87, "direct_absorption_at_589_nm_per_μm": 16, "efficiency_of_an_ideal_solar_cell_0.5_μm_thick_by_direct_absorption_percent": 27.9}, "ground_state": {"method": "r²SCAN+rVV10", "program": "dft", "energy_above_hull_meV_per_atom": 4, "magnetic_order": "none"}, "notes_on_the_results": {"notes": ["Every transition is moved up by 0.25 eV, which makes the least direct gap 1.14 eV, as in HSE06. The band gap in HSE06 is 1.04 eV, and without phonons nothing is absorbed between the two.", "The transition across r²SCAN+rVV10's least direct gap, at a point near k = (0.22, 0, 0.33), is allowed: its Kane energy 2|p|²/m is 1.08 eV, as a mean over polarisations.", "Some polarisation reaches 1 per μm at 1.14 eV, and at 2.25 eV all of them do, a spread of 1.11 eV. The first polarisation lies at 30° from c and the last at 12° from a, 89° apart.", "Up to 8 eV, the mean ε₂, smoothed by 0.1 eV, has peaks of 9.3 at 2.6 eV, 5.4 at 3.5 eV, 5.4 at 4.3 eV and 5.3 at 5.7 eV.", "Light of 589 nm lies above the direct gap, so the index there is the real part of a complex one, which we haven't tested and which can change fast with the wavelength. The mean index doesn't rise from 656 nm to 486, where it is 3.14 and 3.02, so it has no Abbe number.", "The mean indices, the absorption, its onsets and the efficiency are from n and k averaged over the three principal polarisations, whose permittivities are the eigenvalues of the complex tensor. The electronic permittivity is the mean of those eigenvalues in the static limit, and so needn't be the mean index squared. At 589 nm the three polarisations have indices of 2.28, 2.73 and 4.77, and coefficients 4πk/λ of 0.96, 13 and 32 per μm. The onsets that are given for single polarisations are for linear ones, which needn't be these. Where the polarisations differ much, a real film or powder can be far from their mean, depending on its grains' size and orientation.", "Sunlight (AM1.5G) offers 46.3 mA/cm² above the band gap of 1.04 eV, of which a film 500 nm thick on a mirror, with no reflection at its front, absorbs 40.8 by direct transitions. With only the radiative loss of a perfect absorber with that gap, a film's efficiency would be 27.9%.", "The remaining notes are on the crystal's structure and ground state.", "At its size, the gap in r²SCAN+rVV10 is typically 20 to 40% too narrow, by our tests, and can be under half the real one."]}, "run_times": {"this_property": ["HSE06 single point with band energies (6 atoms, 96 k-points, bands at 5 k-points): 11 s on 16 vCPUs (AMD EPYC).", "r²SCAN+rVV10 single point with independent-particle optics (6 atoms, 240 k-points, 120-point k-mesh for the optics, 52 bands, k·p interpolation between the k-points): 23 s on 4 vCPUs (AMD EPYC).", "r²SCAN+rVV10 single point with independent-particle optics (6 atoms, 240 k-points, 1 k-point for the optics, 10 empty bands): 11 s on 4 vCPUs (AMD EPYC).", "Together these used 5.2 vCPU-minutes."]}}